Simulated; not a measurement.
{"film": "amorphous InGaZnO₄", "defect": "one added H", "method": "Plane-wave PAW DFT in VASP 6.6.1, with the potentials In_d, Ga_d_GW, Zn, O and H, at 450 eV, in a periodic amorphous cell of about 72 metal atoms, made self-consistent at the one k-point (¼, ¼, ¼). Each run begins with a rough one in PBEsol, which in a charged cell gives a BRMIX warning, as it starts from neutral atoms. Every run is a single point at a structure that r²SCAN relaxed in our DFT code, in a cell that a learned potential had quenched. A defect's structure is a minimum from a search about one site. It needn't be the lowest there, nor its charge the stable one. The cell has one defect for about 100 O, and a uniform background cancels any charge. Its O are matched to the perfect film's by the least movement, which also names any vacant site, and a distance from the defect is from the nearest of that site and its H. r²SCAN and LAK are meta-GGAs, and HSE06 is a screened hybrid. A shift is a core electron's binding energy, as XPS sees it, less its element's mean in the perfect cell. An initial-state shift has no hole, and is that of the depth of r²SCAN's 1s level, for the metals too. A shift with the hole comes from the cost in total energy of taking an electron from one atom's O 1s, In 3d, Ga 2p or Zn 2p shell and out of the cell, while the valence electrons relax, without spin, and the atoms and the other core electrons are held. That cost less the 1s level's depth is set against its mean over eight O, or two atoms of that metal, drawn at random from the perfect cell, and the difference is added to the initial-state shift. A defect's cell is aligned with the perfect one on the levels of the half of the atoms that lie furthest from the defect. The atoms described are any hydroxyl's O, the nearest metal to any H on metal and, where electrons are trapped, the nearby metal or pair of metals whose spheres gain most s electrons in r²SCAN. Beside an H, those must also match the metals that hold the electrons in our DFT code. If that leaves no O or no metal, the most changed one is added, which is that within 4 Å whose 1s level the defect moves most, up or down. In, Ga and Zn count as bonded to O within 2.65, 2.35 and 2.5 Å, and to H within 2.45, 2.2 and 2.25, and H to O within 1.3.", "film's_making": "The film is modelled by 8 cubic, periodic and stoichiometric cells of 168 atoms, with no surface and no hydrogen of their own. A learned potential cooled each from a melt, at 10 K/ps from 1,900 to 700 K, at no pressure. r²SCAN relaxed the cells to zero pressure, though a cube keeps a shear stress of about 1 GPa, and aged them: it put a vacancy (neutral, and +2) or a proton at each O, or a hydride beside each metal atom, relaxed, undid that and relaxed again, and kept any form that was over 0.04 eV lower with no O–O or metal–metal bond. A wider search can still find lower ones. A sputtered or ALD film isn't made so, and its structure may differ.", "known_errors": "An initial-state shift can have the wrong sign beside a defect: in our first 450 or so defects, r²SCAN's hole added 0.4 to 1.0 eV at a hydroxyl, and took 0.3 to 1.0 eV from a metal with trapped electrons, 0.2 ± 0.1 from a hydride's metal and 0.1 ± 0.2 from an O beside a vacancy. Beside a charged defect that was alone, with no free carriers, the shifts would be roughly 0.2 eV higher for each positive charge and lower for each negative one, which can be 100% of them, and that isn't added. The few drawn atoms leave the zero of the shifts with a hole unsure by about 0.04 eV, or 8% of a shift of 0.5 eV. In five defects' cells, a cutoff of 600 eV or four k-points moved r²SCAN's shifts by at most 0.01 eV, or 2% of their mean size. Between gases, such shifts were within about 5% of those of PySCF with all electrons, though each metal had only two or three gases. No larger cell was tried, and no second code has repeated a film.", "lab_check": "Against hydroxyls' measured O 1s shifts in eight crystalline hydroxides and oxyhydroxides, r²SCAN's were 14% (0.16 eV) off on average, mostly too small, which passes our bar of 25%. LAK's and HSE06's were 12% off. In amorphous InGaZnO₄, ZnGa₂O₄ and ZnAl₂O₄, seven separations of O 1s from a metal's line, less the same in that metal's own oxide, were 92% (0.23 eV) off in r²SCAN, which misses that bar, though the sources themselves scatter by 0.1 to 0.3 eV. The shifts of metal–metal bonds in GaSe and InSe had the right sign and were 33% too small, but are too few for a test. No shift at a vacancy or a hydride was checked.", "series": "XPS shifts: added H atoms in amorphous InGaZnO₄", "cell": {"name": "cell 1, site 94", "atoms_with_no_defect": "In24 Ga24 Zn24 O96", "side_Å": 12.93, "film's_density_g/cm³": 5.84}, "charge": "−1", "hydrogen_is": "a hydroxyl", "atoms_within_4_Å_of_the_defect_or_described_below,_by_their_numbers_in_this_cell,_xyz_in_Å": "H 168: 0.00 0.00 0.00; O 167: -0.17 -0.95 0.19; O 95: 0.59 1.72 -0.62; Ga 38: -0.93 1.57 -1.62; O 132: -2.25 0.67 -0.72; In 18: -0.48 -0.76 2.34; O 82: 0.07 1.40 2.18; In 12: -2.31 -1.38 -0.45; In 13: 2.49 0.99 -1.19; In 17: 0.62 -2.11 -2.18; Zn 64: 0.22 2.98 0.89; Zn 67: 2.00 0.78 2.29; O 128: 3.05 0.14 0.76; O 94: 2.49 -1.03 -1.71; In 2: 2.48 -1.88 0.78; O 117: 1.53 -1.13 2.61; O 119: -2.53 -1.12 1.76; O 127: -0.18 1.17 -3.24; O 76: 1.23 -3.31 -0.19; O 99: -2.55 1.73 2.44; O 88: -0.49 -3.23 2.29", "about_this_form": ["Its H is bonded as at charge +1, and metals nearby trap the two further electrons. Except in Ga-rich films with no In, such forms nearly always lie over their site's form at +1 in HSE06, even with the Fermi level at the conduction edge.", "The film doesn't go back once this defect is undone, so its changes include a lasting rearrangement."], "atoms": [{"line": "O 1s of atom 167", "is": "a hydroxyl's O", "neighbours_(and_how_many_O_each_metal_has)": "In at 2.19 Å (6 O), In at 2.27 Å (5 O); H at 0.981 Å", "from_the_defect_Å": 0.98, "in_the_perfect_film": "Ga at 1.90 Å (4 O), In at 2.11 Å (5 O), In at 2.17 Å (5 O)", "moved_from_there_Å": 1.5, "initial-state_shift_in_r²SCAN_eV": 0.65, "of_which_the_change_from_the_perfect_film_eV": 0.85, "shift_with_the_hole_eV": {"r²SCAN": 1.03, "LAK": 1.17, "HSE06": 1.02}}, {"line": "In 3d of atom 17", "is": "a metal with a share of the trapped electrons", "neighbours": "O at 2.21 and 2.41 Å; nearest metal Zn at 3.42 Å", "from_the_defect_Å": 3.1, "in_the_perfect_film": "O at 2.06, 2.11, 2.17, 2.18 and 2.28 Å; nearest metal Ga at 3.16 Å", "moved_from_there_Å": 1.24, "s_electrons_gained_in_r²SCAN": 0.41, "initial-state_shift_in_r²SCAN_eV": 0.23, "of_which_the_change_from_the_perfect_film_eV": -0.03, "shift_with_the_hole_eV": {"r²SCAN": -0.27, "LAK": -0.22, "HSE06": -0.34}}], "other_atoms_within_4_Å": {"columns": "the atom (and its neighbours), its distance from the defect in Å, its initial-state shift in r²SCAN, and the change in that from the perfect film, in eV", "rows": ["O 95 (InGaZn, was InGaZn2) 1.92 0.23 -0.66", "Ga 38 (4 O) 2.44 0.31 0.27", "O 132 (In2Ga) 2.45 0.23 0.61", "In 18 (6 O, was 5 O) 2.51 0.22 -0.04", "O 82 (InGaZn2, was InGaZn) 2.60 -0.39 -0.20", "In 12 (5 O) 2.73 0.51 0.36", "In 13 (5 O) 2.93 -0.20 -0.05", "Zn 64 (4 O, was 3 O) 3.12 0.31 -0.51", "Zn 67 (4 O) 3.14 -0.02 -0.08", "O 128 (In3Zn) 3.15 -0.03 -0.14", "O 94 (In4, was In3) 3.19 -0.18 0.03", "In 2 (6 O, was 5 O) 3.20 -0.02 0.15", "O 117 (In2Zn2) 3.23 -0.01 -0.09", "O 119 (In3Ga, was In2Ga) 3.28 0.62 0.61", "O 127 (Ga2Zn, was InGaZn) 3.45 0.55 0.55", "O 76 (In2GaZn, was InGaZn) 3.54 0.04 0.52", "O 99 (Ga2Zn) 3.94 -0.04 -0.15", "O 88 (In3Ga) 3.99 0.68 -0.01"]}, "initial-state_shifts_in_r²SCAN_of_the_cell's_95_O_other_than_a_hydroxyl's": {"mean_change_from_the_perfect_film_of_the_11_within_4_Å_eV": 0.1, "greatest_eV": {"here": 0.81, "at_the_same_sites_in_the_perfect_film": 0.9}, "number_over_+0.8_eV": {"here": 1, "at_the_same_sites_in_the_perfect_film": 1}}, "rough_addition_to_the_shifts_beside_the_defect_if_it_were_alone,_with_no_background_or_free_carriers,_as_a_point_charge_in_the_film's_calculated_static_permittivity_eV": -0.2, "mean_seconds_for_one_hole_on_16_vCPUs,_with_the_last_two_starting_from_r²SCAN's_orbitals": {"the start in PBEsol": 314, "r²SCAN": 550, "LAK": 673, "HSE06": 2968}, "run_times": ["r²SCAN ground state, with core levels and field gradients, in VASP, 2 runs (168 to 169 atoms): 577 to 584 s each on 16 vCPUs (AMD EPYC, Intel Xeon).", "single points with a core hole in r²SCAN, then LAK, then HSE06, in VASP, 2 runs (169 atoms): 4,461 to 4,552 s each on 16 vCPUs (AMD EPYC).", "LAK ground state, with core levels and field gradients, in VASP (169 atoms): 479 s on 16 vCPUs (AMD EPYC).", "HSE06 ground state, with core levels and field gradients, in VASP (169 atoms): 3,358 s on 16 vCPUs (Intel Xeon)."]}